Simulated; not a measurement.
{"formula": "Ta2WMo2Si3", "space_group": "Ibam", "property": "Bader charges", "method": {"name": "r²SCAN, with Bader's analysis of the density", "program": "our DFT code", "known_error": "In our tests on over 100 crystals, our DFT code's and VASP's mean charges of an element differed by 0.01 e in the median, and by about 0.3 e at most, in perchlorates, where our DFT code's match a calculation with all the electrons."}, "notes": ["A Bader charge is not an oxidation state: in a salt it's usually smaller, and in an alloy it also counts how the atoms share the space.", "Our own script averages the atoms' charges, and gives any maximum of the density on a bond between two like atoms of a non-metal or metalloid to those atoms.", "Electrons between the atoms, as in an electride, count as an atom's unless the density has a maximum there.", "The values leave out spin–orbit coupling."], "structure": {"cell": {"a": 9.679, "b": 9.779, "c": 5.026}, "sites": [["Ta", "8j", 0.2264, 0.422, 0], ["W", "4a", 0, 0, 0.25], ["Mo", "8j", 0.0754, 0.719, 0], ["Si", "4b", 0.5, 0, 0.25], ["Si", "8j", 0.1639, 0.166, 0]], "relaxed_in": "r²SCAN", "starting_structure": "a calculated one, made by putting other elements into a structure from the Materials Project or the Crystallography Open Database and relaxing it with the learned potential PET-OMat"}, "values": {"mean_charges_e": {"Ta": 0.95, "W": 0.05, "Mo": 0.3, "Si": -0.85}, "mean_basin_volumes_Å3": {"Ta": 14.1, "W": 15.7, "Mo": 15.1, "Si": 15.0}}, "ground_state": {"method": "r²SCAN", "program": "our DFT code", "energy_above_hull_meV_per_atom": 25, "magnetic_order": "none"}, "run_times": {"this_property": ["Our DFT code, r²SCAN single point with Bader charges (16 atoms, 375 k-points): 22 s on 16 vCPUs (AMD EPYC)."]}}